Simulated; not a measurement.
{"formula": "MgZrRuRh", "space_group": "P4mm", "property": "plasma frequency and Fermi velocity", "method": {"name": "r²SCAN", "program": "The DFT code and BoltzTraP2 26.3.1", "known_error": "In our tests on 28 metals, its plasma frequencies missed the measured ones by 13% in the median and were mostly too high, most of all in the magnets Fe and FeSn, at 1.7 and 2.6 times the measured."}, "notes": ["BoltzTraP2 interpolated the bands from 288 irreducible k-points. The sums over the Fermi surface are at 300 K, without spin–orbit coupling. The plasma frequency is Drude's, unscreened. All electrons are taken to have one mean free path λ, which isn't calculated. Correlations that make electrons heavier are left out."], "structure": {"cell": {"a": 3.217, "c": 6.254}, "sites": [["Mg", "1a", 0, 0, 0], ["Zr", "1a", 0, 0, 0.4933], ["Ru", "1b", 0.5, 0.5, 0.2518], ["Rh", "1b", 0.5, 0.5, 0.7532]], "relaxed_in": "r²SCAN", "starting_structure": "a calculated one from the Alexandria database"}, "values": {"plasma_frequency_eV": 4.97, "rms_fermi_velocity_1e5_m_per_s": 5.95, "resistivity_times_mean_free_path_1e-16_ohm_m2": 12.6, "lowest_plasma_frequency_eV": 4.84, "highest_plasma_frequency_eV": 5.23, "resistivity_times_mean_free_path_along_best_axis_1e-16_ohm_m2": 10.7, "resistivity_times_mean_free_path_along_worst_axis_1e-16_ohm_m2": 13.9}, "ground_state": {"method": "r²SCAN", "program": "dft", "energy_above_hull_meV_per_atom": 51, "magnetic_order": "none"}, "notes_on_the_results": {"notes": ["The plasma frequency is 4.84 eV in the ab plane and 5.23 along c, with a root mean square of 4.97. On their own k-mesh, these sums have 0.43 states per eV and atom at the Fermi level.", "The resistivity times λ is 13.9 × 10⁻¹⁶ Ω m² in the ab plane and 10.7 along c, with a harmonic mean of 12.6."]}, "run_times": {"this_property": ["r²SCAN single point with band energies, 3 runs (4 atoms, 648 k-points): from 10 s (bands at 126 k-points) to 17 s (bands at 320 k-points) on 4 vCPUs (AMD EPYC), summing to 39 s.", "BoltzTraP2, band interpolation and Boltzmann transport, 2 runs (4 atoms, 5 bands): 13 s (126 irreducible k-points) and 13 s (288 irreducible k-points) on 4 vCPUs (AMD EPYC).", "Together these used 4.3 vCPU-minutes."]}}